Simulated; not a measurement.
{"material": "amorphous Si₀.₆Ta₀.₄O₁.₆N₀.₄ on monolayer MoTe₂", "family": "amorphous insulators on monolayer channels", "design": {"channel": "MoTe2", "host": "Si", "guest": "Ta", "share": 0.4, "nitrogen": 0.2}, "what": "one cell of amorphous Si₀.₆Ta₀.₄O₁.₆N₀.₄", "formula": "Ta14N14O56Si21", "method": "Quenched from the melt with the learned potential PET-MAD, which also gave the vibrations, and relaxed with its cell in r²SCAN (our DFT code). The gap with vibrations is from one snapshot, so its difference from the gap at rest is noisy. A gap is at Γ. It passes over one filled level for every 20 anions, and up to as many empty ones that are spread over fewer than ten atoms. The optical permittivity is from r²SCAN in VASP.", "check_against_measurements": {"summary": "This method failed its check, against 20 barriers for holes by photoemission on MoS₂ and WS₂ of one or more layers. A change of insulator was 1.31 eV off (root mean square), where 0.5 was allowed and predicting no change gives 1.28. The values were 1.0 eV off, and the worst, one each of TiO₂ and ZnO, 2.5 eV. Three changes of channel on silica were 0.95 eV off, against 0.57. Six conduction edges by internal photoemission were from 0.4 eV too low to 1.4 eV too high. These figures are from before hydrogen was tethered to the anions in the melt. The channel's gap, which the barrier for electrons subtracts, is unchecked, as are the density, the permittivity and the bonds.", "properties": {}}, "caveats": ["By our own rule, a cell is partly crystallised if its cations' strongest Bragg peak is over half a perfect crystal's. Glassy ones have 0.15 to 0.4 of it, and some lie between.", "The hybrid's gaps of these glasses can miss those of real films by about 2 eV either way. Silica's is 9.9 eV against a measured 8.9 (Afanas'ev and Stesmans, 2000)."], "quench_ps": 14.1, "partly_crystallised": false, "density_g_cm3": 4.438, "optical_permittivity_zz": 3.052, "gap_ev": {"r2scan": 2.888, "hse06": 3.831, "dielectric_dependent_pbe0": 5.258, "dielectric_dependent_pbe0_with_vibrations": 5.317}, "cations": {"Si": {"anions_around": 4.0, "median_bond_angstrom": 1.637}, "Ta": {"anions_around": 5.5, "median_bond_angstrom": 1.946}}, "largest_force_left_ev_angstrom": 0.027, "structure_from_learned_potential": {"lattice_angstrom": [[11.596, 0.0, 0.0], [0.0, 11.596, 0.0], [0.0, 0.0, 11.596]], "sites_fractional": [["Si", 0.0434, 0.9057, 0.9302], ["N", 0.2727, 0.5048, 0.9782], ["Si", 0.4533, 0.7363, 0.0458], ["Ta", 0.1613, 0.5781, 0.7202], ["Si", 0.3193, 0.9859, 0.6743], ["O", 0.9665, 0.3663, 0.3733], ["O", 0.1764, 0.305, 0.0527], ["Ta", 0.4592, 0.97, 0.0286], ["Ta", 0.1265, 0.4408, 0.992], ["O", 0.7783, 0.2425, 0.3708], ["Ta", 0.911, 0.604, 0.1575], ["O", 0.2627, 0.2731, 0.5576], ["N", 0.0296, 0.9958, 0.8146], ["O", 0.5018, 0.617, 0.9895], ["O", 0.1581, 0.806, 0.4177], ["O", 0.5425, 0.837, 0.0934], ["O", 0.2483, 0.4353, 0.7343], ["Si", 0.5536, 0.3699, 0.7325], ["N", 0.8893, 0.8442, 0.6662], ["N", 0.3637, 0.265, 0.8862], ["O", 0.3733, 0.6975, 0.1546], ["Si", 0.2937, 0.5443, 0.4632], ["O", 0.3065, 0.9428, 0.5424], ["Si", 0.9561, 0.9653, 0.6877], ["Si", 0.427, 0.1717, 0.2273], ["O", 0.6479, 0.0809, 0.7579], ["Ta", 0.6533, 0.5719, 0.336], ["O", 0.6224, 0.2825, 0.8182], ["O", 0.395, 0.4495, 0.4829], ["O", 0.7352, 0.2441, 0.5976], ["O", 0.9631, 0.3084, 0.9872], ["N", 0.3863, 0.8536, 0.338], ["O", 0.8755, 0.3251, 0.7615], ["O", 0.8117, 0.6837, 0.8204], ["Si", 0.0052, 0.3702, 0.7486], ["N", 0.0963, 0.2576, 0.7863], ["O", 0.5162, 0.3956, 0.0676], ["Ta", 0.4146, 0.2882, 0.4994], ["Si", 0.8423, 0.762, 0.9294], ["O", 0.1952, 0.0089, 0.3645], ["O", 0.9799, 0.7817, 0.9226], ["O", 0.9996, 0.6409, 0.4519], ["Si", 0.8865, 0.7082, 0.6987], ["Si", 0.6103, 0.337, 0.1528], ["O", 0.7968, 0.6189, 0.2859], ["Si", 0.8309, 0.0076, 0.9933], ["O", 0.8184, 0.6102, 0.6186], ["N", 0.037, 0.4385, 0.6216], ["Si", 0.0353, 0.7523, 0.3731], ["O", 0.8765, 0.082, 0.669], ["O", 0.341, 0.6256, 0.3648], ["O", 0.173, 0.8675, 0.9581], ["O", 0.7784, 0.8854, 0.9446], ["Ta", 0.0224, 0.1521, 0.8952], ["Ta", 0.0474, 0.9987, 0.4249], ["O", 0.4018, 0.1861, 0.3663], ["O", 0.4788, 0.4663, 0.8023], ["N", 0.7233, 0.2821, 0.0722], ["O", 0.9777, 0.1366, 0.3835], ["O", 0.7617, 0.4405, 0.4756], ["Ta", 0.2702, 0.2695, 0.7295], ["O", 0.1484, 0.1093, 0.9879], ["O", 0.053, 0.4761, 0.8396], ["O", 0.5462, 0.6747, 0.286], ["Ta", 0.4294, 0.4735, 0.9557], ["Si", 0.7147, 0.5316, 0.5772], ["N", 0.5737, 0.0874, 0.9758], ["O", 0.0498, 0.5435, 0.0919], ["O", 0.3676, 0.0525, 0.9125], ["O", 0.6299, 0.4339, 0.2537], ["O", 0.4515, 0.0187, 0.7088], ["Si", 0.91, 0.2456, 0.3283], ["N", 0.5703, 0.1992, 0.1945], ["Si", 0.2777, 0.897, 0.4129], ["Si", 0.6588, 0.1453, 0.0835], ["O", 0.9568, 0.8715, 0.3779], ["Si", 0.7118, 0.3027, 0.4774], ["N", 0.8449, 0.123, 0.9019], ["Si", 0.4065, 0.7246, 0.2886], ["O", 0.7579, 0.0473, 0.1073], ["O", 0.2693, 0.882, 0.7505], ["O", 0.0209, 0.658, 0.7048], ["Ta", 0.0308, 0.4798, 0.4693], ["O", 0.2424, 0.6081, 0.5783], ["O", 0.8557, 0.451, 0.1363], ["Ta", 0.5021, 0.1342, 0.8181], ["O", 0.0545, 0.9919, 0.5812], ["O", 0.6415, 0.4556, 0.6648], ["O", 0.231, 0.683, 0.822], ["N", 0.3778, 0.059, 0.1412], ["O", 0.5764, 0.3098, 0.4554], ["O", 0.9671, 0.978, 0.0305], ["N", 0.3909, 0.8226, 0.947], ["Si", 0.8653, 0.3175, 0.0874], ["O", 0.9209, 0.2395, 0.1917], ["O", 0.8285, 0.6857, 0.049], ["Si", 0.2691, 0.8135, 0.8707], ["O", 0.3508, 0.2681, 0.1582], ["O", 0.0131, 0.7037, 0.2434], ["N", 0.4586, 0.2716, 0.6681], ["Ta", 0.2956, 0.1833, 0.0225], ["O", 0.6294, 0.6073, 0.4939], ["O", 0.2546, 0.1064, 0.7044], ["Ta", 0.7757, 0.1802, 0.7504], ["O", 0.1808, 0.4754, 0.4125]]}, "structure_after_r2scan": {"lattice_angstrom": [[11.585, -0.288, 0.169], [-0.288, 11.513, -0.34], [0.169, -0.34, 11.844]], "sites_fractional": [["Si", 0.0445, 0.9189, 0.9226], ["N", 0.2831, 0.5141, 0.9661], ["Si", 0.4431, 0.7426, 0.048], ["Ta", 0.1585, 0.5826, 0.7114], ["Si", 0.3147, 0.9982, 0.6796], ["O", 0.9814, 0.3019, 0.3975], ["O", 0.1867, 0.3205, 0.048], ["Ta", 0.4483, 0.977, 0.0322], ["Ta", 0.1366, 0.4428, 0.972], ["O", 0.7727, 0.2122, 0.3773], ["Ta", 0.9239, 0.6062, 0.1497], ["O", 0.269, 0.2694, 0.5579], ["N", 0.0331, 0.0056, 0.8118], ["O", 0.5065, 0.6273, 0.9985], ["O", 0.1427, 0.8043, 0.4312], ["O", 0.5261, 0.8542, 0.0988], ["O", 0.2497, 0.4436, 0.7289], ["Si", 0.5599, 0.3787, 0.7305], ["N", 0.8898, 0.8447, 0.6707], ["N", 0.3777, 0.2746, 0.8898], ["O", 0.3619, 0.7012, 0.1541], ["Si", 0.281, 0.5377, 0.4511], ["O", 0.2984, 0.9523, 0.5496], ["Si", 0.9583, 0.9694, 0.6899], ["Si", 0.4204, 0.1838, 0.2224], ["O", 0.6481, 0.0755, 0.7724], ["Ta", 0.6503, 0.593, 0.3204], ["O", 0.6183, 0.2859, 0.8096], ["O", 0.3925, 0.4575, 0.4645], ["O", 0.7326, 0.2277, 0.6033], ["O", 0.9679, 0.3098, 0.0029], ["N", 0.3747, 0.8516, 0.3471], ["O", 0.881, 0.3214, 0.7749], ["O", 0.8163, 0.6762, 0.8166], ["Si", 0.0103, 0.3732, 0.7538], ["N", 0.1046, 0.2783, 0.8073], ["O", 0.5295, 0.4062, 0.0651], ["Ta", 0.4191, 0.3025, 0.4924], ["Si", 0.8469, 0.7556, 0.9281], ["O", 0.187, 0.0007, 0.3732], ["O", 0.9825, 0.7903, 0.9111], ["O", 0.9953, 0.6062, 0.4426], ["Si", 0.8899, 0.709, 0.698], ["Si", 0.6123, 0.3462, 0.1492], ["O", 0.7912, 0.6446, 0.2642], ["Si", 0.8271, 0.0075, 0.9901], ["O", 0.8247, 0.614, 0.61], ["N", 0.039, 0.4286, 0.625], ["Si", 0.0286, 0.7262, 0.3832], ["O", 0.8791, 0.0826, 0.6743], ["O", 0.3134, 0.6192, 0.3503], ["O", 0.1724, 0.885, 0.9515], ["O", 0.7777, 0.8753, 0.9504], ["Ta", 0.0216, 0.1636, 0.9011], ["Ta", 0.0355, 0.9698, 0.4254], ["O", 0.3987, 0.1994, 0.359], ["O", 0.4987, 0.4793, 0.8098], ["N", 0.7307, 0.2892, 0.0777], ["O", 0.952, 0.0787, 0.3543], ["O", 0.7992, 0.4151, 0.4923], ["Ta", 0.2831, 0.2815, 0.7216], ["O", 0.1454, 0.1184, 0.9858], ["O", 0.0519, 0.4926, 0.8338], ["O", 0.5282, 0.6803, 0.2916], ["Ta", 0.4393, 0.4756, 0.957], ["Si", 0.7316, 0.5199, 0.5666], ["N", 0.5698, 0.0929, 0.9811], ["O", 0.0519, 0.5508, 0.0643], ["O", 0.3657, 0.0568, 0.9151], ["O", 0.6329, 0.4438, 0.2537], ["O", 0.4475, 0.0424, 0.708], ["Si", 0.9034, 0.203, 0.3281], ["N", 0.5658, 0.2097, 0.1899], ["Si", 0.2685, 0.8991, 0.423], ["Si", 0.6598, 0.1513, 0.0849], ["O", 0.9392, 0.8319, 0.3994], ["Si", 0.7199, 0.2848, 0.4863], ["N", 0.8437, 0.1211, 0.9019], ["Si", 0.3896, 0.7228, 0.2881], ["O", 0.7514, 0.0513, 0.1029], ["O", 0.2791, 0.8889, 0.7534], ["O", 0.0242, 0.6633, 0.6943], ["Ta", 0.0172, 0.4452, 0.4737], ["O", 0.2404, 0.605, 0.5698], ["O", 0.8776, 0.4487, 0.1698], ["Ta", 0.5055, 0.1382, 0.8333], ["O", 0.0471, 0.999, 0.577], ["O", 0.6531, 0.4557, 0.659], ["O", 0.2268, 0.6894, 0.8172], ["N", 0.3627, 0.0687, 0.1397], ["O", 0.5873, 0.3115, 0.4637], ["O", 0.9638, 0.9886, 0.023], ["N", 0.3833, 0.8221, 0.9508], ["Si", 0.8728, 0.3169, 0.1061], ["O", 0.9142, 0.2268, 0.1965], ["O", 0.8421, 0.6767, 0.0401], ["Si", 0.2678, 0.8212, 0.8688], ["O", 0.3519, 0.2807, 0.1576], ["O", 0.0284, 0.6917, 0.2477], ["N", 0.4532, 0.3002, 0.6599], ["Ta", 0.2945, 0.1952, 0.0204], ["O", 0.6522, 0.5795, 0.476], ["O", 0.2467, 0.1158, 0.7134], ["Ta", 0.7766, 0.1769, 0.7538], ["O", 0.1696, 0.4528, 0.4149]]}, "run_times": ["r²SCAN and HSE06 on the channel in our DFT code, 2 runs (3 to 12 atoms): 17 to 235 s each on 16 vCPUs (AMD EPYC, Intel Xeon).", "melt, quench and vibrations of the glass with PET-MAD, 6 runs (105 atoms): 845 to 952 s each on 4 vCPUs (Intel Xeon).", "r²SCAN relaxation of the glass in our DFT code, 6 runs (105 atoms): 141 to 367 s each on 16 vCPUs (AMD EPYC, Intel Xeon).", "levels of the glass in our DFT code, once with HSE06 and twice with dielectric-dependent PBE0, 6 runs (105 atoms): 187 to 433 s each on 16 vCPUs (AMD EPYC, Intel Xeon).", "melt and quench of the film with PET-MAD, 16 runs (162 atoms): 2,442 to 3,248 s each on 4 vCPUs (AMD EPYC).", "relaxation of the sheet on the film with PET-MAD and D3, 16 runs (198 atoms): 333 to 951 s each on 4 vCPUs (AMD EPYC, Intel Xeon).", "r²SCAN+rVV10 relaxation of the stack in our DFT code, 16 runs (198 atoms): 106 to 210 s each on 16 vCPUs (AMD EPYC, Intel Xeon)."]}